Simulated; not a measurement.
{"material": "Ru on GaN(000-1)", "family": "contacts to nitride semiconductors", "design": {"semiconductor": "GaN", "face": "(000-1)", "contact": "Ru"}, "name": "Ru on GaN(000-1)", "semiconductor": "GaN", "semiconductor_face": "(000-1)", "contact": "Ru", "contact_structure": "hcp", "contact_space_group": "P6_3/mmc", "spin": "none, so any magnetic order is left out", "terminating_element": null, "segregated_element": null, "method": "Periodic cells of alternating semiconductor and contact, each with two interfaces and its own orientation of the contact, which takes the strain. The learned potential PET-MAD chose each cell's endings and arrangement. Our DFT code then relaxed all but the semiconductor's middle in r²SCAN (PAW, 480 eV). A barrier joins r²SCAN's Fermi level to the bulk's HSE06 band edges through the electrostatic potential in that middle, with spin–orbit coupling in the valence edge. It is the named face's, and the interface energy is the mean of that face's and the opposite one's. The interface energy is against the bulk semiconductor and the strained contact, whose strain energy is the learned potential's, at the chemical potentials given, which are in the middle of any range that is left free, and against the pure element for any added atoms. That with no reservoir has each cell at the potentials that favour it least, of those that the two crystals allow. A relaxation has settled once its forces are under 0.12 eV/Å and the next step promises under 0.03 eV, or once they are under 0.35 eV/Å and two steps have gained under 0.03 eV.", "check_against_measurements": {"summary": "This method failed its comparison with measurements on such contacts. Against published electron barriers of 13 contacts on GaN and AlN, it was 1.16 eV off (root mean square), though studies of n-type and p-type layers differ by more than that among themselves. Within one study, the difference between two contacts was 1.00 eV off, which is worse than the 0.42 eV of predicting none. AlGaN₂, BN, most compounds and interface energies are unchecked. That comparison came before the search was made to favour stoichiometric faces, and a rerun of most of its cases was still worse than predicting none. The calculated gaps of GaN and AlN are 3.15 and 5.61 eV, against a measured 3.43 (Liu et al., MRS Proceedings) and 6.02 (Physical Review B 82, 075208, 2010). So these values are this method's, and aren't known to be a real contact's.", "properties": {}}, "notes": ["on this polar face the barrier is rough, as the potential's slope in the semiconductor's middle is followed in a straight line to the face", "every interface is clean and at 0 K; the search lets the outer 3 to 4 Å of each crystal mix, which for a reactive metal can take up most or all of the contact, as that may be only 11 Å thick", "the search is short and can miss the lowest arrangement, and the barriers have no image lowering or band bending", "the k-mesh is shifted to leave out the zone's centre, so states at a band's very edge aren't sampled; a negative barrier means that the Fermi level lies in the band, and its size is rough", "VASP supplied the band edges' small steps from the k-mesh to the true extrema, and the spin–orbit shift", "in choosing the cells, any more or less N than a stoichiometric face has was priced at whichever end of the semiconductor's range of chemical potentials favours it least", "the search could add or remove outer atoms, so the element that meets the contact needn't be the one that usually ends this face"], "electron_barrier_eV": 1.27, "hole_barrier_eV": 1.88, "hse06_band_gap_eV": 3.15, "interface_energy_J_per_m2": 2.33, "interface_energy_with_no_reservoir_J_per_m2": 2.63, "values_are": "means over the cells", "cells_without_a_result": 0, "barrier_standard_error_eV": 0.19, "barrier_standard_error_is": "from the 0.27 eV by which such a contact's cells usually scatter", "chemical_potentials_against_the_elements_eV": {"Ga": -0.65, "N": -0.65, "Ru": 0.0}, "cells": [{"contact_face": "(0001)", "contact_strains_percent": [2.1, 2.1], "area_angstrom2": 26.4, "formula": "Ga27N27Ru32", "electron_barrier_eV": 1.41, "hole_barrier_eV": 1.74, "interface_energy_J_per_m2": 2.47, "rough_electron_barrier_at_the_opposite_face_eV": 1.78, "k_mesh": [6, 6, 1], "largest_force_eV_per_angstrom": 0.119, "relaxation_settled": true, "thickest_mixed_layer_angstrom": 0.0, "contact_atoms": 32, "contact_atoms_over_3.6_angstrom_from_the_semiconductors": 24, "structure_from_the_learned_potential": {"lattice_angstrom": [[4.783, 2.761, 0.0], [-4.783, 2.761, 0.0], [3.974, 0.444, 40.587]], "species": ["Ru", "Ru", "Ru", "Ru", "Ru", "Ru", "Ru", "Ru", "Ga", "Ga", "Ga", "N", "N", "N", "Ga", "Ga", "Ga", "N", "N", "N", "Ga", "Ga", "Ga", "N", "N", "N", "Ga", "Ga", "Ga", "N", "N", "N", "Ga", "Ga", "Ga", "N", "N", "N", "Ga", "Ga", "Ga", "N", "N", "N", "Ga", "Ga", "Ga", "N", "N", "N", "Ga", "Ga", "Ga", "N", "N", "N", "Ga", "Ga", "Ga", "N", "N", "N", "Ru", "Ru", "Ru", "Ru", "Ru", "Ru", "Ru", "Ru", "Ru", "Ru", "Ru", "Ru", "Ru", "Ru", "Ru", "Ru", "Ru", "Ru", "Ru", "Ru", "Ru", "Ru", "Ru", "Ru"], "cartesian_positions_angstrom": [[0.008, 2.76, -15.211], [-2.36, 1.422, -15.21], [-2.337, 4.137, -15.209], [-4.753, 2.772, -15.207], [1.628, 2.773, -13.218], [-0.778, 1.414, -13.129], [-3.131, 2.775, -13.126], [-0.773, 4.128, -13.128], [-4.781, 2.758, -10.778], [-1.592, 2.757, -10.757], [1.594, 2.757, -10.699], [-0.011, 3.687, -10.054], [-3.191, 3.662, -10.054], [-1.579, 0.921, -10.054], [-0.006, 3.684, -8.094], [-3.189, 3.67, -8.095], [-1.586, 0.919, -8.095], [1.594, 2.757, -7.473], [-1.594, 2.757, -7.459], [0.0, 5.519, -7.456], [-1.594, 2.76, -5.506], [0.001, -0.001, -5.504], [1.595, 2.76, -5.513], [-3.188, 3.682, -4.872], [3.187, 3.68, -4.872], [0.001, 3.679, -4.872], [-3.188, 3.682, -2.917], [3.188, 3.682, -2.917], [0.0, 3.682, -2.917], [-1.594, 2.761, -2.277], [0.0, 0.0, -2.277], [1.594, 2.761, -2.277], [-1.594, 2.761, -0.32], [0.0, 0.0, -0.32], [1.594, 2.761, -0.32], [-3.188, 3.682, 0.32], [3.188, 3.682, 0.32], [0.0, 3.682, 0.32], [-3.188, 3.682, 2.277], [3.188, 3.682, 2.277], [0.0, 3.682, 2.277], [-1.594, 2.761, 2.917], [0.0, 0.0, 2.917], [1.594, 2.761, 2.917], [-1.594, 2.764, 4.866], [0.001, 0.003, 4.866], [1.595, 2.764, 4.866], [-3.188, 3.685, 5.509], [3.189, 3.683, 5.508], [-0.0, 3.684, 5.509], [-1.592, 0.922, 7.457], [1.595, 0.927, 7.458], [-0.002, 3.685, 7.458], [1.593, 2.77, 8.097], [-1.599, 2.76, 8.096], [-4.778, 2.763, 8.098], [-1.602, 2.756, 10.049], [1.592, 2.779, 10.05], [-4.768, 2.763, 10.052], [1.604, 0.947, 10.68], [-0.022, 3.68, 10.681], [3.204, 3.67, 10.686], [1.611, 1.632, 12.708], [-0.61, 3.328, 12.708], [3.818, 3.316, 12.71], [1.614, 4.599, 12.8], [-1.581, 4.599, 14.756], [-1.557, 1.896, 14.786], [0.749, 0.446, 14.785], [0.848, 3.171, 14.784], [1.616, 1.818, 16.918], [-0.769, 3.235, 16.92], [3.98, 3.221, 16.92], [1.61, 4.599, 16.914], [-3.978, 3.213, 19.022], [-1.579, 1.845, 19.023], [-1.58, 4.6, 19.03], [0.822, 3.214, 19.022], [1.608, 1.832, 21.142], [-0.776, 3.218, 21.136], [4.003, 3.219, 21.142], [1.612, 4.6, 21.14], [-3.968, 3.217, 23.258], [-1.572, 1.84, 23.247], [-1.577, 4.593, 23.247], [0.811, 3.221, 23.248]]}, "structure_relaxed_in_r2scan": {"lattice_angstrom": [[4.783, 2.761, 0.0], [-4.783, 2.761, 0.0], [3.965, 0.445, 40.531]], "species": ["Ru", "Ru", "Ru", "Ru", "Ru", "Ru", "Ru", "Ru", "Ga", "Ga", "Ga", "N", "N", "N", "Ga", "Ga", "Ga", "N", "N", "N", "Ga", "Ga", "Ga", "N", "N", "N", "Ga", "Ga", "Ga", "N", "N", "N", "Ga", "Ga", "Ga", "N", "N", "N", "Ga", "Ga", "Ga", "N", "N", "N", "Ga", "Ga", "Ga", "N", "N", "N", "Ga", "Ga", "Ga", "N", "N", "N", "Ga", "Ga", "Ga", "N", "N", "N", "Ru", "Ru", "Ru", "Ru", "Ru", "Ru", "Ru", "Ru", "Ru", "Ru", "Ru", "Ru", "Ru", "Ru", "Ru", "Ru", "Ru", "Ru", "Ru", "Ru", "Ru", "Ru", "Ru", "Ru"], "cartesian_positions_angstrom": [[0.036, 2.76, -15.209], [-2.367, 1.395, -15.206], [-2.348, 4.166, -15.204], [-4.746, 2.771, -15.218], [1.618, 2.774, -13.204], [-0.785, 1.407, -13.152], [-3.135, 2.78, -13.151], [-0.781, 4.128, -13.148], [-4.784, 2.756, -10.771], [-1.59, 2.754, -10.776], [1.593, 2.755, -10.701], [-0.012, 3.686, -10.051], [-3.189, 3.659, -10.055], [-1.58, 0.921, -10.051], [-0.009, 3.684, -8.101], [-3.188, 3.665, -8.104], [-1.584, 0.92, -8.102], [1.594, 2.756, -7.474], [-1.594, 2.757, -7.453], [0.001, 5.518, -7.451], [-1.594, 2.759, -5.506], [0.0, -0.002, -5.505], [1.594, 2.758, -5.516], [-3.188, 3.681, -4.867], [3.187, 3.679, -4.867], [0.002, 3.678, -4.867], [-3.188, 3.682, -2.917], [3.188, 3.682, -2.917], [0.0, 3.682, -2.917], [-1.594, 2.761, -2.277], [0.0, 0.0, -2.277], [1.594, 2.761, -2.277], [-1.594, 2.761, -0.32], [0.0, 0.0, -0.32], [1.594, 2.761, -0.32], [-3.188, 3.682, 0.32], [3.188, 3.682, 0.32], [0.0, 3.682, 0.32], [-3.188, 3.682, 2.277], [3.188, 3.682, 2.277], [0.0, 3.682, 2.277], [-1.594, 2.761, 2.917], [0.0, 0.0, 2.917], [1.594, 2.761, 2.917], [-1.593, 2.761, 4.871], [0.002, 0.0, 4.871], [1.595, 2.762, 4.871], [-3.187, 3.683, 5.509], [3.19, 3.681, 5.509], [0.001, 3.682, 5.509], [-1.589, 0.919, 7.463], [1.597, 0.923, 7.464], [0.001, 3.681, 7.463], [1.597, 2.767, 8.099], [-1.595, 2.758, 8.098], [-4.775, 2.759, 8.1], [-1.595, 2.756, 10.059], [1.599, 2.77, 10.061], [-4.77, 2.759, 10.062], [1.606, 0.937, 10.696], [-0.013, 3.676, 10.698], [3.207, 3.67, 10.699], [1.606, 1.661, 12.744], [-0.631, 3.313, 12.741], [3.845, 3.312, 12.748], [1.609, 4.611, 12.8], [-1.589, 4.599, 14.772], [-1.577, 1.878, 14.791], [0.772, 0.447, 14.789], [0.84, 3.196, 14.783], [1.615, 1.832, 16.89], [-0.769, 3.23, 16.887], [3.992, 3.22, 16.893], [1.616, 4.598, 16.89], [-3.979, 3.218, 18.999], [-1.595, 1.842, 19.008], [-1.597, 4.595, 19.008], [0.806, 3.218, 19.006], [1.612, 1.839, 21.109], [-0.767, 3.215, 21.109], [4.008, 3.217, 21.108], [1.617, 4.6, 21.11], [-3.977, 3.218, 23.217], [-1.584, 1.832, 23.224], [-1.592, 4.595, 23.22], [0.803, 3.222, 23.224]]}}, {"contact_face": "(10-11)", "contact_strains_percent": [2.1, -1.7], "area_angstrom2": 52.8, "formula": "Ga54N48Ru55", "electron_barrier_eV": 1.13, "hole_barrier_eV": 2.03, "interface_energy_J_per_m2": 2.19, "rough_electron_barrier_at_the_opposite_face_eV": 1.54, "k_mesh": [6, 4, 1], "largest_force_eV_per_angstrom": 0.055, "relaxation_settled": true, "thickest_mixed_layer_angstrom": 0.0, "contact_atoms": 55, "contact_atoms_over_3.6_angstrom_from_the_semiconductors": 37, "structure_from_the_learned_potential": {"lattice_angstrom": [[4.783, 2.761, 0.0], [-4.783, 8.284, 0.0], [-0.017, 1.207, 37.413]], "species": ["Ru", "Ru", "Ru", "Ru", "Ru", "Ru", "Ru", "Ru", "Ru", "Ru", "Ru", "Ru", "Ru", "Ru", "Ru", "Ru", "Ga", "Ga", "Ga", "Ga", "Ga", "Ga", "N", "N", "N", "N", "N", "N", "Ga", "Ga", "Ga", "Ga", "Ga", "Ga", "N", "N", "N", "N", "N", "N", "Ga", "Ga", "Ga", "Ga", "Ga", "Ga", "N", "N", "N", "N", "N", "N", "Ga", "Ga", "Ga", "Ga", "Ga", "Ga", "N", "N", "N", "N", "N", "N", "Ga", "Ga", "Ga", "Ga", "Ga", "Ga", "N", "N", "N", "N", "N", "N", "Ga", "Ga", "Ga", "Ga", "Ga", "Ga", "N", "N", "N", "N", "N", "N", "Ga", "Ga", "Ga", "Ga", "Ga", "Ga", "N", "N", "N", "N", "N", "N", "Ga", "Ga", "Ga", "Ga", "Ga", "Ga", "N", "N", "N", "N", "N", "N", "Ga", "Ga", "Ga", "Ga", "Ga", "Ga", "Ru", "Ru", "Ru", "Ru", "Ru", "Ru", "Ru", "Ru", "Ru", "Ru", "Ru", "Ru", "Ru", "Ru", "Ru", "Ru", "Ru", "Ru", "Ru", "Ru", "Ru", "Ru", "Ru", "Ru", "Ru", "Ru", "Ru", "Ru", "Ru", "Ru", "Ru", "Ru", "Ru", "Ru", "Ru", "Ru", "Ru", "Ru", "Ru"], "cartesian_positions_angstrom": [[2.118, 6.224, -15.341], [-3.873, 8.299, -15.329], [-1.471, 9.67, -15.334], [-0.277, 4.849, -15.308], [0.869, 8.468, -15.008], [1.967, 3.582, -14.996], [-0.364, 2.251, -14.976], [-1.563, 7.085, -14.967], [4.004, 3.0, -13.315], [0.38, 6.426, -13.294], [-2.023, 5.035, -13.275], [1.631, 1.608, -13.267], [2.653, 5.18, -13.062], [-0.832, 8.693, -13.036], [-3.251, 7.297, -12.985], [0.271, 3.808, -12.95], [1.585, 8.277, -10.798], [1.627, 2.755, -10.792], [0.007, 11.024, -10.776], [0.008, 5.546, -10.769], [-1.654, 8.243, -10.67], [-1.565, 2.79, -10.646], [0.043, 3.7, -10.069], [-0.013, 9.18, -10.066], [3.2, 3.672, -10.071], [-1.6, 6.41, -10.041], [1.591, 6.458, -10.044], [1.567, 0.928, -10.039], [-0.003, 9.193, -8.1], [3.195, 3.67, -8.103], [0.018, 3.689, -8.092], [-1.599, 6.428, -8.091], [1.589, 6.452, -8.092], [1.584, 0.921, -8.088], [-1.587, 2.76, -7.481], [-1.601, 8.276, -7.464], [1.6, 2.761, -7.462], [0.002, 5.521, -7.458], [-0.003, 11.034, -7.461], [1.588, 8.283, -7.451], [1.594, 8.283, -5.5], [-1.594, 8.282, -5.508], [3.191, 5.522, -5.515], [0.001, 5.522, -5.503], [-0.001, -0.002, -5.505], [1.596, 2.762, -5.504], [-0.001, 9.203, -4.87], [-3.19, 9.203, -4.873], [1.596, 6.439, -4.872], [-1.594, 6.442, -4.87], [3.188, 3.682, -4.872], [0.0, 3.68, -4.872], [0.0, 9.204, -2.917], [-3.188, 9.204, -2.917], [1.594, 6.443, -2.917], [-1.594, 6.443, -2.917], [3.188, 3.682, -2.917], [0.0, 3.682, -2.917], [1.594, 8.284, -2.277], [-1.594, 8.284, -2.277], [3.188, 5.522, -2.277], [0.0, 5.522, -2.277], [0.0, 0.0, -2.277], [1.594, 2.761, -2.277], [1.594, 8.284, -0.32], [-1.594, 8.284, -0.32], [3.188, 5.522, -0.32], [0.0, 5.522, -0.32], [0.0, 0.0, -0.32], [1.594, 2.761, -0.32], [0.0, 9.204, 0.32], [-3.188, 9.204, 0.32], [1.594, 6.443, 0.32], [-1.594, 6.443, 0.32], [3.188, 3.682, 0.32], [0.0, 3.682, 0.32], [0.0, 9.204, 2.277], [-3.188, 9.204, 2.277], [1.594, 6.443, 2.277], [-1.594, 6.443, 2.277], [3.188, 3.682, 2.277], [0.0, 3.682, 2.277], [1.594, 8.284, 2.917], [-1.594, 8.284, 2.917], [3.188, 5.522, 2.917], [0.0, 5.522, 2.917], [0.0, 0.0, 2.917], [1.594, 2.761, 2.917], [1.607, 8.28, 4.86], [-1.599, 8.277, 4.852], [3.196, 5.535, 4.868], [0.004, 5.523, 4.882], [-0.005, 0.006, 4.858], [1.583, 2.775, 4.855], [-0.002, 9.2, 5.487], [-3.188, 9.215, 5.496], [1.607, 6.449, 5.516], [-1.601, 6.453, 5.514], [3.18, 3.684, 5.51], [0.004, 3.676, 5.534], [0.002, 9.189, 7.405], [1.6, 0.958, 7.421], [3.156, 3.688, 7.442], [-1.534, 6.422, 7.473], [1.548, 6.401, 7.474], [0.005, 3.742, 7.511], [0.004, 11.046, 8.007], [-0.002, 5.532, 8.104], [-3.195, 5.535, 8.082], [-1.602, 8.302, 8.094], [-1.587, 2.747, 8.111], [1.594, 2.761, 8.169], [-4.748, 8.246, 9.88], [1.636, 8.182, 9.955], [-1.677, 8.45, 10.001], [3.181, 5.515, 10.018], [1.624, 2.723, 10.152], [0.031, 5.479, 11.668], [-3.502, 8.949, 11.794], [-1.204, 10.276, 11.794], [-2.392, 4.162, 11.841], [-0.069, 2.915, 12.099], [2.3, 4.284, 12.099], [-3.674, 6.38, 12.2], [-1.196, 7.604, 12.216], [-0.496, 0.869, 13.773], [1.875, 2.285, 13.816], [-1.73, 5.678, 13.907], [0.74, 7.104, 13.906], [-0.614, 9.311, 14.189], [-2.962, 7.956, 14.191], [-1.775, 3.085, 14.192], [0.601, 4.493, 14.185], [-3.434, 5.96, 15.895], [-1.044, 7.346, 15.916], [0.155, 2.514, 15.904], [2.538, 3.89, 15.905], [-4.73, 8.204, 16.236], [-2.337, 9.584, 16.254], [-1.135, 4.742, 16.28], [1.256, 6.121, 16.279], [-2.786, 7.606, 17.958], [-0.398, 8.986, 17.96], [0.804, 4.142, 17.959], [-1.591, 2.766, 17.965], [0.706, 1.547, 18.311], [3.102, 2.931, 18.314], [-0.489, 6.382, 18.316], [-2.884, 5.007, 18.319], [-2.13, 9.234, 20.015], [-4.52, 7.859, 20.012], [1.444, 5.78, 20.016], [-0.941, 4.401, 20.015], [1.356, 3.175, 20.355], [-1.039, 1.802, 20.366], [0.17, 8.022, 20.367], [-2.219, 6.636, 20.359]]}, "structure_relaxed_in_r2scan": {"lattice_angstrom": [[4.783, 2.761, 0.0], [-4.783, 8.284, 0.0], [-0.052, 1.251, 37.375]], "species": ["Ru", "Ru", "Ru", "Ru", "Ru", "Ru", "Ru", "Ru", "Ru", "Ru", "Ru", "Ru", "Ru", "Ru", "Ru", "Ru", "Ga", "Ga", "Ga", "Ga", "Ga", "Ga", "N", "N", "N", "N", "N", "N", "Ga", "Ga", "Ga", "Ga", "Ga", "Ga", "N", "N", "N", "N", "N", "N", "Ga", "Ga", "Ga", "Ga", "Ga", "Ga", "N", "N", "N", "N", "N", "N", "Ga", "Ga", "Ga", "Ga", "Ga", "Ga", "N", "N", "N", "N", "N", "N", "Ga", "Ga", "Ga", "Ga", "Ga", "Ga", "N", "N", "N", "N", "N", "N", "Ga", "Ga", "Ga", "Ga", "Ga", "Ga", "N", "N", "N", "N", "N", "N", "Ga", "Ga", "Ga", "Ga", "Ga", "Ga", "N", "N", "N", "N", "N", "N", "Ga", "Ga", "Ga", "Ga", "Ga", "Ga", "N", "N", "N", "N", "N", "N", "Ga", "Ga", "Ga", "Ga", "Ga", "Ga", "Ru", "Ru", "Ru", "Ru", "Ru", "Ru", "Ru", "Ru", "Ru", "Ru", "Ru", "Ru", "Ru", "Ru", "Ru", "Ru", "Ru", "Ru", "Ru", "Ru", "Ru", "Ru", "Ru", "Ru", "Ru", "Ru", "Ru", "Ru", "Ru", "Ru", "Ru", "Ru", "Ru", "Ru", "Ru", "Ru", "Ru", "Ru", "Ru"], "cartesian_positions_angstrom": [[2.142, 6.177, -15.351], [-3.82, 8.262, -15.309], [-1.428, 9.621, -15.323], [-0.256, 4.8, -15.282], [0.897, 8.414, -14.992], [2.019, 3.535, -14.978], [-0.337, 2.201, -14.959], [-1.521, 7.043, -14.935], [4.032, 2.976, -13.329], [0.393, 6.381, -13.292], [-2.018, 5.022, -13.281], [1.65, 1.594, -13.265], [2.661, 5.176, -13.082], [-0.809, 8.694, -13.031], [-3.223, 7.309, -12.969], [0.25, 3.778, -12.907], [1.578, 8.283, -10.811], [1.627, 2.767, -10.78], [-0.01, 11.048, -10.79], [-0.008, 5.578, -10.784], [-1.673, 8.255, -10.676], [-1.592, 2.803, -10.659], [0.028, 3.719, -10.09], [-0.025, 9.197, -10.079], [3.194, 3.69, -10.059], [-1.615, 6.424, -10.032], [1.578, 6.478, -10.035], [1.556, 0.943, -10.032], [-0.008, 9.203, -8.112], [3.191, 3.682, -8.106], [0.013, 3.7, -8.106], [-1.606, 6.438, -8.092], [1.582, 6.463, -8.095], [1.578, 0.931, -8.089], [-1.59, 2.773, -7.48], [-1.604, 8.288, -7.463], [1.592, 2.774, -7.459], [-0.004, 5.528, -7.455], [-0.008, 11.042, -7.459], [1.58, 8.294, -7.447], [1.588, 8.288, -5.501], [-1.597, 8.286, -5.51], [3.189, 5.527, -5.517], [-0.002, 5.524, -5.504], [-0.004, -0.001, -5.507], [1.592, 2.766, -5.505], [-0.005, 9.206, -4.865], [-3.192, 9.207, -4.871], [1.595, 6.444, -4.871], [-1.596, 6.446, -4.868], [3.187, 3.687, -4.872], [-0.002, 3.684, -4.868], [0.0, 9.204, -2.917], [-3.188, 9.204, -2.917], [1.594, 6.443, -2.917], [-1.594, 6.443, -2.917], [3.188, 3.682, -2.917], [0.0, 3.682, -2.917], [1.594, 8.284, -2.277], [-1.594, 8.284, -2.277], [3.188, 5.522, -2.277], [0.0, 5.522, -2.277], [0.0, 0.0, -2.277], [1.594, 2.761, -2.277], [1.594, 8.284, -0.32], [-1.594, 8.284, -0.32], [3.188, 5.522, -0.32], [0.0, 5.522, -0.32], [0.0, 0.0, -0.32], [1.594, 2.761, -0.32], [0.0, 9.204, 0.32], [-3.188, 9.204, 0.32], [1.594, 6.443, 0.32], [-1.594, 6.443, 0.32], [3.188, 3.682, 0.32], [0.0, 3.682, 0.32], [0.0, 9.204, 2.277], [-3.188, 9.204, 2.277], [1.594, 6.443, 2.277], [-1.594, 6.443, 2.277], [3.188, 3.682, 2.277], [0.0, 3.682, 2.277], [1.594, 8.284, 2.917], [-1.594, 8.284, 2.917], [3.188, 5.522, 2.917], [0.0, 5.522, 2.917], [0.0, 0.0, 2.917], [1.594, 2.761, 2.917], [1.607, 8.277, 4.865], [-1.601, 8.276, 4.858], [3.196, 5.529, 4.874], [0.001, 5.52, 4.888], [-0.006, 0.004, 4.865], [1.583, 2.773, 4.862], [-0.002, 9.199, 5.485], [-3.189, 9.215, 5.5], [1.607, 6.445, 5.51], [-1.601, 6.454, 5.513], [3.181, 3.679, 5.519], [0.003, 3.672, 5.532], [0.001, 9.187, 7.405], [1.594, 0.961, 7.431], [3.161, 3.681, 7.462], [-1.534, 6.422, 7.483], [1.554, 6.394, 7.475], [0.005, 3.74, 7.521], [0.01, 11.036, 8.02], [0.001, 5.532, 8.094], [-3.194, 5.525, 8.071], [-1.604, 8.307, 8.094], [-1.586, 2.744, 8.124], [1.593, 2.762, 8.185], [-4.708, 8.174, 9.899], [1.627, 8.164, 9.947], [-1.699, 8.495, 9.995], [3.186, 5.506, 10.033], [1.611, 2.744, 10.175], [0.048, 5.457, 11.734], [-3.49, 8.926, 11.83], [-1.186, 10.26, 11.833], [-2.393, 4.168, 11.864], [-0.076, 2.897, 12.095], [2.325, 4.282, 12.097], [-3.656, 6.353, 12.181], [-1.186, 7.598, 12.183], [-0.512, 0.904, 13.751], [1.875, 2.292, 13.795], [-1.74, 5.715, 13.901], [0.721, 7.131, 13.898], [-0.601, 9.325, 14.188], [-2.979, 7.956, 14.186], [-1.782, 3.105, 14.199], [0.611, 4.475, 14.213], [-3.43, 5.953, 15.892], [-1.049, 7.362, 15.892], [0.146, 2.513, 15.899], [2.545, 3.899, 15.9], [-4.73, 8.21, 16.213], [-2.341, 9.596, 16.244], [-1.138, 4.736, 16.263], [1.264, 6.121, 16.264], [-2.785, 7.606, 17.937], [-0.396, 8.988, 17.943], [0.803, 4.146, 17.932], [-1.595, 2.771, 17.947], [0.7, 1.554, 18.297], [3.101, 2.937, 18.301], [-0.487, 6.384, 18.306], [-2.886, 5.014, 18.309], [-2.134, 9.239, 19.997], [-4.52, 7.867, 19.981], [1.435, 5.778, 19.997], [-0.938, 4.41, 20.001], [1.353, 3.18, 20.34], [-1.038, 1.806, 20.363], [0.163, 8.021, 20.355], [-2.22, 6.641, 20.34]]}}], "notes_on_the_results": {"notes": ["the search could add or remove atoms at the chemical potentials given, as if from a reservoir, and the interface energy includes what that gained; had the two crystals been their only source, with pure elements left over, the same cells would give 2.63 J/m², or less if those elements reacted in turn"]}, "run_times": ["structure search with the learned potential PET-MAD, 3 runs (86 to 198 atoms): 606 to 1,063 s each on 16 vCPUs (AMD EPYC).", "r²SCAN relaxation in our DFT code, 2 runs (86 to 157 atoms): 158 to 397 s each on 16 vCPUs (AMD EPYC, Intel Xeon).", "r²SCAN single point in our DFT code (86 atoms): 231 s on 16 vCPUs (AMD EPYC).", "r²SCAN single point in our DFT code (157 atoms): 438 s on 16 vCPUs (AMD EPYC)."]}